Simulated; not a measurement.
{"series": "On bare NiO(100), one Ni atom takes 1 of an anionic ligand", "what_changes": "the ligand", "about": "These values are gathered from the members' own records, and the series may have further members that aren't given here. A pair of members is compared in the methods that have both. The methods disagree on it if two put it in opposite orders, each by more than any stated margin, and it's otherwise too close to tell if one is within that margin. Signs are counted likewise. A percentage is null where the mean size is within the margin. Agreement between methods doesn't show that they're right.", "quantities": [{"quantity": "the energy to take up the last ligand from its acid, in eV", "methods_and_checks": ["A model of a step in thermal atomic layer etching. Materials and reagents are varied systematically, so this pair needn't be a known or workable etch. Each value is the energy of its equation's right side less the left, so a large positive one is a very unfavourable step. What isn't in square brackets is a gas. Each gas is the one written molecule, though some would condense or form dimers, as those of Al and Ga do strongly. Plane-wave PAW DFT, with no zero-point terms. Learned potentials proposed the structures, r²SCAN+rVV10 converged them, and any other method is a single point on those. RPBE has no dispersion term, so can put a state that dispersion binds, as it does a large adsorbed molecule, far too high. This sort missed our check against whether acetylacetone etches oxide powders continuously, a little or not at all, which tests only an order. Over 9 cases, the energy of an atom's whole removal from one flat face in r²SCAN+rVV10 put 7 of 20 like pairs (35%) in the measured order, where the mark was 75% and chance gives 50%. So these energies alone don't tell which oxides an acid etches. No other acid was tested. Split afterwards, 4 of 6 pairs of one valence were right, but only 3 of the other 14. The likely reason is that these energies lack the entropy of the gas that is used up, and so favour a metal that takes more ligands. With two or more ligands on the atom, one search alone can miss a far lower form. "], "members": [{"member": "CH₃COO", "note": "[surface] + CH₃COOH → [Ni with 1 CH₃COO, 1 H]. HSE06-D3(BJ) is less sure here.", "r²SCAN+rVV10": -1.45, "HSE06-D3(BJ)": -1.32, "rev-vdW-DF2": -1.25, "RPBE": -0.47, "ωB97M-V": -1.35}, {"member": "HCOO", "note": "[surface] + HCOOH → [Ni with 1 HCOO, 1 H]. HSE06-D3(BJ) is less sure here.", "r²SCAN+rVV10": -1.51, "HSE06-D3(BJ)": -1.36, "rev-vdW-DF2": -1.3, "RPBE": -0.56, "ωB97M-V": -1.4}, {"member": "Me₂amd", "note": "[surface] + H(Me₂amd) → [Ni with 1 Me₂amd, 1 H]. Me₂amd is N,N'-dimethylacetamidinate. HSE06-D3(BJ) is less sure here.", "r²SCAN+rVV10": -1.38, "HSE06-D3(BJ)": -1.27, "rev-vdW-DF2": -1.21, "RPBE": 0.19, "ωB97M-V": -1.22}, {"member": "OCH₃", "note": "[surface] + CH₃OH → [Ni with 1 OCH₃, 1 H]. By DFT, the surface with 1 OCH₃ on its Ni atom and 1 H on its O atoms is metastable by about 1.2 eV. HSE06-D3(BJ) is less sure here.", "r²SCAN+rVV10": 0.29, "HSE06-D3(BJ)": 0.48, "rev-vdW-DF2": 0.14, "RPBE": 0.73, "ωB97M-V": 0.45}, {"member": "acac", "note": "[surface] + Hacac → [Ni with 1 acac, 1 H]. acac is acetylacetonate. HSE06-D3(BJ) is less sure here.", "r²SCAN+rVV10": -1.41, "HSE06-D3(BJ)": -1.23, "rev-vdW-DF2": -0.95, "ωB97M-V": -1.4}, {"member": "acnac", "note": "[surface] + Hacnac → [Ni with 1 acnac, 1 H]. acnac is 4-iminopent-2-en-2-olate. HSE06-D3(BJ) is less sure here.", "r²SCAN+rVV10": -1.2, "HSE06-D3(BJ)": -1.1, "rev-vdW-DF2": -0.93, "RPBE": 0.37, "ωB97M-V": -1.1}, {"member": "hfac", "note": "[surface] + Hhfac → [Ni with 1 hfac, 1 H]. hfac is hexafluoroacetylacetonate. HSE06-D3(BJ) is less sure here.", "r²SCAN+rVV10": -2.08, "HSE06-D3(BJ)": -1.66, "rev-vdW-DF2": -1.32, "RPBE": 0.65, "ωB97M-V": -2.05}, {"member": "tfac", "note": "[surface] + Htfac → [Ni with 1 tfac, 1 H]. tfac is trifluoroacetylacetonate. HSE06-D3(BJ) is less sure here.", "r²SCAN+rVV10": -1.71, "HSE06-D3(BJ)": -1.42, "rev-vdW-DF2": -1.1, "RPBE": 0.7, "ωB97M-V": -1.7}]}]}